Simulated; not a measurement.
{"formula": "BiSnF5", "space_group": "C2/c", "property": "spin–orbit splittings at the band edges", "method": {"name": "r²SCAN with spin–orbit coupling", "program": "dft", "known_error": "In our tests on 11 semiconductors with no atom heavier than tellurium, r²SCAN's split-off energies were typically 5% under the measured ones (in Carrier and Wei, arXiv:cond-mat/0403409), while its gaps are usually too narrow, and its spin splittings have had only one test against measurement (Sakano et al., arXiv:1205.3005)."}, "notes": ["The bands, and so the gap, were made self-consistent with spin–orbit coupling, with no atom moved.", "The crystal has an inversion, which with time reversal keeps every level twofold, so no band's spins are split.", "Coordinates of k are in the reciprocal axes of the conventional cell.", "The remaining notes are on the crystal's structure and ground state.", "Without spin–orbit coupling, the gap in r²SCAN of a compound of Pb, Bi or Po can be far wider than the real one, as it is in PbTe and Bi₂Te₃.", "With spin–orbit coupling a gap in r²SCAN is usually too narrow, so it needn't be nearer the real one than the gap without."], "values": {"r²SCAN_gap_without_the_coupling_eV": 3.54, "r²SCAN_gap_with_the_coupling_eV": 2.72, "valence_top_at": "near k = (0.25, 0, −0.54)", "conduction_bottom_at": "Γ", "valence_spin_splitting_meV": 0, "valence_spin_splitting_coefficient_α_eV_Å": 0, "conduction_spin_splitting_meV": 0, "conduction_spin_splitting_coefficient_α_eV_Å": 0}, "structure": {"cell": {"a": 9.002, "b": 7.538, "c": 8.737, "beta": 109.06}, "sites": [["Bi", "4a", 0, 0, 0], ["Sn", "4e", 0, 0.4839, 0.25], ["F", "4e", 0, 0.9211, 0.25], ["F", "8f", 0.0535, 0.2822, 0.108], ["F", "8f", 0.256, 0.07, 0.5847]], "relaxed_in": "r²SCAN", "starting_structure": "a calculated one from the Alexandria database"}, "ground_state": {"method": "r²SCAN", "program": "dft", "energy_above_hull_meV_per_atom": 92, "magnetic_order": "none"}, "notes_on_the_results": {"notes": ["Without the coupling, neither edge is a threefold level that lies clear of the other bands, so no split-off energy is given."]}, "run_times": {"this_property": ["r²SCAN+SOC single point with band energies (14 atoms, 36 k-points, with a search for the band edges over many further k-points): 14 s on 16 vCPUs (AMD EPYC)."]}}